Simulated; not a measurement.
{"material": "Ga(010) on WC-ended W₂C(110) (ζ-Fe₂N structure)", "family": "metal films on conducting carbides and nitrides", "design": {"metal": "Ga(010)", "substrate": "W2C(110):WC"}, "interface": "Ga(010) on WC-ended W₂C(110) (ζ-Fe₂N structure)", "metal_structure": "α-gallium", "model": "A clean film on a clean face, at 0 K. It is strained to a common cell with at least six of its atoms to a layer, and never to a smaller one or a multiple of that, even where the two lattices match, so it usually meets the face at many different sites. The work of adhesion is the work to part them, or twice the metal's surface energy if that is less. The contact angle follows from it by the Young–Dupré equation.", "method": "r²SCAN+rVV10 with PAW at 450 eV, in the DFT code. The learned potential PET-MAD searched for the face's reconstruction and the film's placing, and DFT relaxed the lowest that it found, with the ceramic's lower half held and the film's outer layers rigid. There is no dipole correction. Each material's crystal and surface energy, and an insulator's band edges, were calculated once beforehand, and aren't among this design's timed runs.", "check_against_measurements": {"summary": "The work of adhesion was compared with published wetting, mostly read at second hand (Samsonov 1980, Xiao 1996, Nicholas 1998, Frage 2002, and others). Nearly all is of liquid drops, whose works were divided by 0.78, the median ratio of the liquids' measured tensions to the calculated surface energies. Only six pairs on these crystals were scored, too few for a verdict. Changes between Ag, Cu, Co and Ni on TiN were 0.89 J/m² off, against 1.68 for predicting none. The one change of substrate was 2.7 J/m² off, against a single doubtful angle for Co on ZrN, so the least change is supported only for a change of metal. On TiN and TiC, Ag, Cu, Co and Sn came out 0.5 to 1.2 J/m² too high. Pairs that reacted in the laboratory or were disputed were left out, though some are allowed here, such as Co on TiC. The angle was not scored, and the height is unchecked. Those six are all on the rock salt structure. Two that were found later, Cu on Mo₂C and Ag on Ti₂SnC, were missed by 0.1 and 0.2 J/m². The second was calculated to wet fully, so its value is just twice silver's surface energy. The other structures are unchecked, as are films of Sb, Bi and compounds.", "properties": {"work of adhesion": {"bar": "missed, with an error in a change of 1.30 J/m² where at most 0.45 was allowed, on 4 independent changes where 8 were needed", "least_change_taken_as_resolved": "1.5 J/m²"}}}, "warnings": ["This face's ending names its highest atoms, or an ionic crystal's highest cation, which needn't make up its whole outer plane."], "caution": "Some of these results are doubtful; see the notes after them.", "work_of_adhesion_J_per_m2": 2.64, "work_to_part_J_per_m2": 3.0, "work_to_part_before_sides_relax_J_per_m2": 3.78, "work_to_part_by_PET_MAD_J_per_m2": 2.61, "given_back_as_sides_relax_J_per_m2": {"film": 0.46, "ceramic": 0.32}, "contact_angle_degrees": 0, "metal_surface_energy_J_per_m2": 1.32, "ceramic_surface_energy_mean_of_both_faces_J_per_m2": 3.34, "first_layer_above_highest_ceramic_atom_angstrom": 1.22, "first_layer_to_nearest_ceramic_atom": {"Ga–W": {"least_angstrom": 2.58, "mean_angstrom": 2.74, "film_atoms": 12, "film_atoms_near_the_least": 11, "near_means_within_angstrom": 0.35}, "Ga–C": {"least_angstrom": 2.09, "mean_angstrom": 2.29, "film_atoms": 12, "film_atoms_near_the_least": 11, "near_means_within_angstrom": 0.35}}, "in_the_top_angstrom_of_a_cell_of_the_bare_face": "2 C and 2 W", "area_angstrom2": 119.7, "film_principal_strains": [0.038, -0.0407], "angle_as_laid_between_film_shortest_in_plane_bond_and_face_shortest_repeat_degrees": 0.3, "k_mesh": [3, 2, 1], "crystals": ["W₂C is indexed in Pbcn, with a = 4.710 Å, b = 6.064 Å, c = 5.195 Å, as DFT relaxed it. It started from the Materials Project's entry mp-2034, which PET-MAD relaxed first.", "Ga is indexed in Cmce, with a = 4.461 Å, b = 7.564 Å, c = 4.491 Å, as DFT relaxed it."], "structure_relaxed_by_PET_MAD": {"cell_angstrom": [[-7.679, 5.195, 0.0], [-7.679, -10.39, 0.0], [0.0, 0.0, 31.834]], "elements": ["W", "W", "W", "W", "W", "W", "C", "C", "C", "C", "C", "C", "C", "C", "C", "C", "C", "C", "W", "W", "W", "W", "W", "W", "W", "W", "W", "W", "W", "W", "W", "W", "W", "W", "W", "W", "W", "W", "W", "W", "W", "W", "C", "C", "C", "C", "C", "C", "C", "C", "C", "C", "C", "C", "W", "W", "W", "W", "W", "W", "W", "W", "W", "W", "W", "W", "W", "W", "W", "W", "W", "W", "W", "W", "W", "W", "W", "W", "C", "C", "C", "C", "C", "C", "C", "C", "C", "C", "C", "C", "W", "W", "W", "W", "W", "W", "W", "W", "W", "W", "W", "W", "W", "W", "W", "W", "W", "W", "Ga", "Ga", "Ga", "Ga", "Ga", "Ga", "Ga", "Ga", "Ga", "Ga", "Ga", "Ga", "Ga", "Ga", "Ga", "Ga", "Ga", "Ga", "Ga", "Ga", "Ga", "Ga", "Ga", "Ga", "Ga", "Ga", "Ga", "Ga", "Ga", "Ga", "Ga", "Ga", "Ga", "Ga", "Ga", "Ga", "Ga", "Ga", "Ga", "Ga", "Ga", "Ga", "Ga", "Ga", "Ga", "Ga", "Ga", "Ga", "Ga", "Ga", "Ga", "Ga", "Ga", "Ga", "Ga", "Ga", "Ga", "Ga", "Ga", "Ga", "Ga", "Ga", "Ga", "Ga", "Ga", "Ga", "Ga", "Ga", "Ga", "Ga", "Ga", "Ga"], "positions_angstrom": [[-12.321, -3.177, 5.8], [-4.642, 2.018, 5.8], [-4.642, -3.177, 5.8], [-8.481, -4.616, 5.801], [-8.481, -9.812, 5.801], [-8.481, 0.579, 5.801], [-14.22, -3.981, 5.5], [-6.541, 1.214, 5.5], [-6.541, -3.981, 5.5], [-10.38, -3.813, 5.501], [-2.702, 1.382, 5.501], [-10.38, 1.382, 5.501], [-11.707, -1.305, 6.342], [-11.707, -6.5, 6.342], [-4.028, -1.305, 6.342], [-7.867, -1.293, 6.342], [-7.867, -6.488, 6.342], [-7.867, 3.902, 6.342], [-5.946, -5.66, 6.638], [-13.625, -5.66, 6.638], [-5.946, -0.465, 6.638], [-9.785, -2.133, 6.638], [-9.785, -7.328, 6.638], [-2.106, -2.133, 6.638], [-10.972, -4.827, 7.41], [-3.294, 0.368, 7.41], [-10.972, 0.368, 7.41], [-7.132, -8.162, 7.411], [-7.132, 2.228, 7.411], [-7.132, -2.967, 7.411], [-12.086, -2.178, 8.35], [-12.086, -7.373, 8.35], [-4.407, -2.178, 8.35], [-8.247, -0.42, 8.35], [-8.247, -5.616, 8.35], [-0.568, -0.42, 8.35], [-13.316, -4.79, 9.237], [-5.637, 0.405, 9.237], [-5.637, -4.79, 9.237], [-9.476, -3.002, 9.237], [-9.476, -8.198, 9.237], [-9.476, 2.193, 9.237], [-11.383, -3.923, 9.292], [-3.704, 1.272, 9.292], [-3.704, -3.923, 9.292], [-7.544, -9.065, 9.292], [-7.544, 1.325, 9.292], [-7.544, -3.87, 9.292], [-8.715, -1.299, 10.202], [-8.715, -6.494, 10.202], [-1.036, -1.299, 10.202], [-4.876, -6.494, 10.202], [-12.554, -6.494, 10.202], [-4.876, -1.299, 10.202], [-10.644, -0.422, 10.249], [-10.644, -5.617, 10.249], [-2.965, -0.422, 10.249], [-6.804, -7.371, 10.249], [-6.804, 3.019, 10.249], [-6.804, -2.176, 10.249], [-7.973, -4.766, 11.176], [-7.972, -9.97, 11.182], [-7.961, 0.413, 11.175], [-11.812, -3.013, 11.168], [-4.134, 2.175, 11.168], [-4.114, -3.01, 11.176], [-9.219, -2.169, 12.083], [-9.233, -7.356, 12.07], [-9.232, 3.018, 12.066], [-5.386, -5.617, 12.074], [-13.062, -5.62, 12.066], [-5.387, -0.433, 12.057], [-10.387, -4.794, 12.992], [-2.706, 0.358, 13.003], [-10.37, 0.357, 12.986], [-6.552, -8.136, 12.983], [-6.553, 2.223, 12.977], [-6.529, -2.972, 13.014], [-8.449, -3.901, 13.019], [-8.459, -9.109, 12.999], [-8.443, 1.259, 12.993], [-12.306, -3.855, 12.994], [-4.624, 1.301, 12.985], [-4.595, -3.866, 12.984], [-11.921, -1.223, 15.794], [-12.061, -6.406, 15.716], [-4.259, -1.189, 15.788], [-8.059, -1.424, 15.757], [-8.195, -6.519, 15.744], [-8.117, 3.779, 15.765], [-7.621, -0.511, 13.906], [-7.674, -5.686, 13.854], [-7.641, 4.726, 13.928], [-11.477, -2.089, 13.875], [-11.537, -7.321, 13.866], [-3.766, -2.126, 13.926], [-12.871, -4.742, 14.752], [-5.152, 0.44, 14.765], [-5.053, -4.748, 14.77], [-8.961, -3.098, 14.85], [-8.987, -8.239, 14.778], [-8.938, 2.113, 14.771], [-6.196, -7.198, 15.722], [-6.158, 2.96, 15.733], [-6.093, -2.189, 15.751], [-9.932, -0.516, 15.771], [-10.094, -5.68, 15.606], [-2.287, -0.44, 15.755], [-11.058, 1.838, 16.387], [-15.694, 3.014, 17.77], [-11.366, -3.233, 16.316], [-16.521, -1.707, 17.778], [-15.785, -6.53, 17.855], [-18.896, -3.351, 16.409], [-14.733, 0.547, 16.562], [-17.284, 1.003, 17.81], [-15.033, -4.362, 16.389], [-19.643, -0.679, 17.765], [-19.811, -6.62, 17.933], [-22.752, -4.533, 16.492], [-9.391, -0.224, 18.697], [-13.155, 1.469, 18.682], [-11.809, -3.258, 18.992], [-14.079, -2.126, 18.553], [-13.69, -7.85, 18.543], [-17.895, -5.141, 18.587], [-11.902, -0.649, 17.882], [-15.338, 0.282, 19.306], [-14.126, -4.773, 18.799], [-18.525, -2.739, 18.9], [-17.633, -8.093, 18.674], [-21.879, -5.352, 18.717], [-12.434, -0.881, 21.128], [-16.273, 1.717, 21.128], [-14.994, -4.344, 21.128], [-18.833, -1.747, 21.128], [-17.553, -7.808, 21.128], [-21.393, -5.21, 21.128], [-12.421, 1.708, 21.128], [-16.26, 4.306, 21.128], [-14.981, -1.756, 21.128], [-18.82, 0.842, 21.128], [-17.54, -5.219, 21.128], [-21.38, -2.621, 21.128], [-10.514, -2.18, 22.553], [-14.354, 0.418, 22.553], [-13.074, -5.643, 22.553], [-16.913, -3.046, 22.553], [-15.634, -9.106, 22.553], [-19.473, -6.509, 22.553], [-10.501, 0.409, 22.553], [-14.341, 3.007, 22.553], [-13.061, -3.054, 22.553], [-16.9, -0.457, 22.553], [-15.621, -6.518, 22.553], [-19.46, -3.92, 22.553], [-11.154, 0.851, 24.91], [-14.994, 3.448, 24.91], [-13.714, -2.613, 24.91], [-17.553, -0.015, 24.91], [-16.273, -6.076, 24.91], [-20.113, -3.478, 24.91], [-13.701, -0.024, 24.91], [-17.54, 2.574, 24.91], [-16.26, -3.487, 24.91], [-20.1, -0.89, 24.91], [-18.82, -6.951, 24.91], [-22.66, -4.353, 24.91], [-9.234, -0.448, 26.334], [-13.074, 2.15, 26.334], [-11.794, -3.911, 26.334], [-15.634, -1.314, 26.334], [-14.354, -7.375, 26.334], [-18.193, -4.777, 26.334], [-11.781, -1.322, 26.334], [-15.621, 1.275, 26.334], [-14.341, -4.786, 26.334], [-18.18, -2.188, 26.334], [-16.9, -8.249, 26.334], [-20.74, -5.652, 26.334]]}, "structure_relaxed_by_DFT": {"cell_angstrom": [[-7.679, 5.195, 0.0], [-7.679, -10.39, 0.0], [0.0, 0.0, 31.834]], "elements": ["W", "W", "W", "W", "W", "W", "C", "C", "C", "C", "C", "C", "C", "C", "C", "C", "C", "C", "W", "W", "W", "W", "W", "W", "W", "W", "W", "W", "W", "W", "W", "W", "W", "W", "W", "W", "W", "W", "W", "W", "W", "W", "C", "C", "C", "C", "C", "C", "C", "C", "C", "C", "C", "C", "W", "W", "W", "W", "W", "W", "W", "W", "W", "W", "W", "W", "W", "W", "W", "W", "W", "W", "W", "W", "W", "W", "W", "W", "C", "C", "C", "C", "C", "C", "C", "C", "C", "C", "C", "C", "W", "W", "W", "W", "W", "W", "W", "W", "W", "W", "W", "W", "W", "W", "W", "W", "W", "W", "Ga", "Ga", "Ga", "Ga", "Ga", "Ga", "Ga", "Ga", "Ga", "Ga", "Ga", "Ga", "Ga", "Ga", "Ga", "Ga", "Ga", "Ga", "Ga", "Ga", "Ga", "Ga", "Ga", "Ga", "Ga", "Ga", "Ga", "Ga", "Ga", "Ga", "Ga", "Ga", "Ga", "Ga", "Ga", "Ga", "Ga", "Ga", "Ga", "Ga", "Ga", "Ga", "Ga", "Ga", "Ga", "Ga", "Ga", "Ga", "Ga", "Ga", "Ga", "Ga", "Ga", "Ga", "Ga", "Ga", "Ga", "Ga", "Ga", "Ga", "Ga", "Ga", "Ga", "Ga", "Ga", "Ga", "Ga", "Ga", "Ga", "Ga", "Ga", "Ga"], "positions_angstrom": [[-12.321, -3.177, 5.8], [-4.642, 2.018, 5.8], [-4.642, -3.177, 5.8], [-8.481, -4.616, 5.801], [-8.481, -9.812, 5.801], [-8.481, 0.579, 5.801], [-14.22, -3.981, 5.5], [-6.541, 1.214, 5.5], [-6.541, -3.981, 5.5], [-10.38, -3.813, 5.501], [-2.702, 1.382, 5.501], [-10.38, 1.382, 5.501], [-11.707, -1.305, 6.342], [-11.707, -6.5, 6.342], [-4.028, -1.305, 6.342], [-7.867, -1.293, 6.342], [-7.867, -6.488, 6.342], [-7.867, 3.902, 6.342], [-5.946, -5.66, 6.638], [-13.625, -5.66, 6.638], [-5.946, -0.465, 6.638], [-9.785, -2.133, 6.638], [-9.785, -7.328, 6.638], [-2.106, -2.133, 6.638], [-10.972, -4.827, 7.41], [-3.294, 0.368, 7.41], [-10.972, 0.368, 7.41], [-7.132, -8.162, 7.411], [-7.132, 2.228, 7.411], [-7.132, -2.967, 7.411], [-12.086, -2.178, 8.35], [-12.086, -7.373, 8.35], [-4.407, -2.178, 8.35], [-8.247, -0.42, 8.35], [-8.247, -5.616, 8.35], [-0.568, -0.42, 8.35], [-13.316, -4.79, 9.237], [-5.637, 0.405, 9.237], [-5.637, -4.79, 9.237], [-9.476, -3.002, 9.237], [-9.476, -8.198, 9.237], [-9.476, 2.193, 9.237], [-11.383, -3.923, 9.292], [-3.704, 1.272, 9.292], [-3.704, -3.923, 9.292], [-7.544, -9.065, 9.292], [-7.544, 1.325, 9.292], [-7.544, -3.87, 9.292], [-8.715, -1.299, 10.202], [-8.715, -6.494, 10.202], [-1.036, -1.299, 10.202], [-4.876, -6.494, 10.202], [-12.554, -6.494, 10.202], [-4.876, -1.299, 10.202], [-10.644, -0.422, 10.249], [-10.644, -5.617, 10.249], [-2.965, -0.422, 10.249], [-6.804, -7.371, 10.249], [-6.804, 3.019, 10.249], [-6.804, -2.176, 10.249], [-7.976, -4.768, 11.163], [-7.967, -9.969, 11.154], [-7.966, 0.418, 11.146], [-11.814, -3.016, 11.154], [-4.125, 2.173, 11.142], [-4.115, -3.014, 11.154], [-9.256, -2.147, 12.098], [-9.271, -7.334, 12.083], [-9.258, 3.038, 12.067], [-5.426, -5.63, 12.078], [-13.098, -5.642, 12.071], [-5.423, -0.457, 12.072], [-10.4, -4.794, 13.023], [-2.71, 0.366, 12.984], [-10.381, 0.382, 12.99], [-6.563, -8.163, 12.997], [-6.554, 2.212, 12.974], [-6.548, -2.988, 13.025], [-8.49, -3.889, 13.004], [-8.486, -9.092, 12.966], [-8.482, 1.293, 12.968], [-12.336, -3.885, 12.983], [-4.651, 1.278, 12.946], [-4.629, -3.882, 12.969], [-11.899, -1.238, 15.815], [-12.075, -6.471, 15.728], [-4.22, -1.215, 15.81], [-8.077, -1.339, 15.759], [-8.158, -6.539, 15.757], [-8.119, 3.827, 15.77], [-7.668, -0.517, 13.797], [-7.704, -5.701, 13.823], [-7.68, 4.704, 13.852], [-11.533, -2.094, 13.824], [-11.579, -7.305, 13.783], [-3.802, -2.111, 13.852], [-12.85, -4.789, 14.763], [-5.098, 0.415, 14.758], [-5.029, -4.782, 14.774], [-8.908, -3.055, 14.853], [-8.961, -8.254, 14.772], [-8.929, 2.144, 14.784], [-6.194, -7.186, 15.65], [-6.193, 2.952, 15.612], [-6.12, -2.055, 15.597], [-9.94, -0.472, 15.603], [-10.094, -5.816, 15.54], [-2.294, -0.425, 15.664], [-11.11, 1.892, 16.338], [-15.389, 2.963, 17.791], [-11.301, -3.243, 16.186], [-16.222, -1.61, 17.79], [-15.624, -6.543, 17.856], [-18.898, -3.251, 16.342], [-14.821, 0.671, 16.238], [-17.157, 1.064, 17.598], [-15.007, -4.419, 16.333], [-19.509, -0.504, 17.724], [-19.727, -6.58, 17.943], [-22.726, -4.584, 16.379], [-9.084, -0.203, 18.616], [-12.956, 1.402, 18.558], [-11.543, -3.206, 18.938], [-13.809, -1.942, 18.657], [-13.38, -7.778, 18.45], [-17.761, -5.078, 18.481], [-11.589, -0.667, 17.868], [-15.248, 0.457, 19.197], [-13.998, -4.645, 18.771], [-18.249, -2.63, 18.872], [-17.458, -8.115, 18.637], [-21.66, -5.108, 18.678], [-12.422, -0.857, 21.11], [-16.261, 1.741, 21.11], [-14.981, -4.32, 21.11], [-18.821, -1.723, 21.11], [-17.541, -7.784, 21.11], [-21.38, -5.186, 21.11], [-12.409, 1.732, 21.11], [-16.248, 4.33, 21.11], [-14.968, -1.731, 21.11], [-18.808, 0.866, 21.11], [-17.528, -5.195, 21.11], [-21.367, -2.597, 21.11], [-10.502, -2.156, 22.534], [-14.341, 0.442, 22.534], [-13.062, -5.619, 22.534], [-16.901, -3.021, 22.534], [-15.621, -9.082, 22.534], [-19.461, -6.485, 22.534], [-10.489, 0.433, 22.534], [-14.328, 3.031, 22.534], [-13.049, -3.03, 22.534], [-16.888, -0.433, 22.534], [-15.608, -6.494, 22.534], [-19.448, -3.896, 22.534], [-11.142, 0.875, 24.891], [-14.981, 3.472, 24.891], [-13.702, -2.588, 24.891], [-17.541, 0.009, 24.891], [-16.261, -6.052, 24.891], [-20.1, -3.454, 24.891], [-13.689, 0.0, 24.891], [-17.528, 2.598, 24.891], [-16.248, -3.463, 24.891], [-20.088, -0.866, 24.891], [-18.808, -6.926, 24.891], [-22.647, -4.329, 24.891], [-9.222, -0.424, 26.316], [-13.062, 2.174, 26.316], [-11.782, -3.887, 26.316], [-15.621, -1.29, 26.316], [-14.341, -7.351, 26.316], [-18.181, -4.753, 26.316], [-11.769, -1.298, 26.316], [-15.608, 1.299, 26.316], [-14.328, -4.762, 26.316], [-18.168, -2.164, 26.316], [-16.888, -8.225, 26.316], [-20.728, -5.628, 26.316]]}, "work_of_adhesion_is_capped": "The calculated work to part is larger than the metal's own work of cohesion, so the work of adhesion is the latter. The work to part is the interface's, and a margin of under about 0.1 J/m² doesn't settle which would break first.", "notes_on_the_results": {"warnings": ["The first layer's atoms have moved sideways against one another by 1.2 Å in rms, so that layer has turned or rearranged under the rest of the film, and the results are for that structure. In PET-MAD this placing takes 2.61 J/m² to part, against a median of 2.58 for all 16.", "Ga(010) is a costly face of α-Ga (1.32 J/m², against 0.75 for (100) by the same method), so it overstates how strongly gallium can hold."]}, "run_times": ["search of a film's placings with PET-MAD (180 atoms): 234 s on 16 vCPUs (Intel Xeon).", "r²SCAN+rVV10 relaxation of a slab, 6 runs (72 to 180 atoms): 59 to 2,169 s each on 16 vCPUs (AMD EPYC, Intel Xeon)."]}